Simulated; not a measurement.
{"material": "Fd-3m SrPd₂(110) on P4₂/mnm RuO₂(100)", "family": "joints between two conductors", "design": {"substrate": "RuO2", "film": "SrPd2", "fit": 1}, "method": "One abrupt interface between two stoichiometric slabs in vacuum, at 0 K, with the film strained to the substrate. Indices are on the axes of each space group's standard setting. Each crystal was relaxed beforehand in r²SCAN+rVV10 in VASP. The learned potential PET-MAD ranked its faces and endings, and with D3 chose the arrangement, and but for magnetic metals and some other magnets set the film's thinning and inner displacements and each slab's far face, which DFT holds as they are. r²SCAN+rVV10 in our DFT code (PAW, 480 eV, dipole correction) relaxed up to 6 Å on each side of the interface, and the same atoms of each slab alone, for up to three pairs of endings. The values are those of the pair with the highest work of separation less the cost of its two cuts, which is the potential's less what the bare slabs gain in DFT.", "check_against_measurements": {"summary": "The works were compared with published values for 30 pairs. The 6 pairs of solid elements, whose values rest on estimated surface energies, were 0.27 J/m² off (root mean square), but the 24 of a metal on a carbide, nitride or boride, mostly measured as liquid drops and then raised by 28% (the median by which the solid metals' calculated surface energies exceed their liquids' measured surface tensions), were 1.3 J/m² too high on average, and their differences hardly beat predicting none (1.15 against 1.26 J/m²). The work functions of 41 faces, nearly all of elements, were 0.31 eV off, and 0.11 eV too low on average. Works between other compounds, and the distance, are unchecked. About a fifth of the library was added after this comparison: most of its magnets, ordered alloys and semimetals, every crystal of over 24 atoms, and those with Pr, Nd or a noble gas.", "properties": {"work of separation": {"bar": "missed, with an error in a change of 1.18 J/m², against a bar of 0.45 and 1.44 for predicting no change", "least_change_taken_as_resolved": "1.45 J/m²"}, "contact potential": {"bar": "missed, with an error in a change of 0.41 eV, against a bar of 0.30 and 0.82 for predicting no change", "least_change_taken_as_resolved": "0.45 eV"}}}, "warnings": ["Nothing tests how far the two crystals would react in time, or whether this interface could be grown. Other faces, endings or oxygen contents can give very different values."], "substrate": {"formula": "RuO2", "space_group": "P4_2/mnm", "lattice_lengths_A": [4.469, 4.469, 3.11], "face": "(100)", "cells_in_the_ending": 1, "outer_planes_before_relaxing": "O, Ru at 0.9 Å, O at 1.7 Å, O at 2.2 Å", "on_the_relaxed_bare_face": "each element's outermost atom lies at a depth of 0.0 Å for O and 0.9 Å for Ru", "bare_work_function_eV": 5.8}, "film": {"formula": "SrPd2", "space_group": "Fd-3m", "lattice_lengths_A": [7.834, 7.834, 7.834], "face": "(110)", "cells_in_the_ending": 1, "outer_planes_before_relaxing": "Sr₂Pd₂, Pd₂ at 1.4 Å, Sr₂Pd₂ at 2.8 Å", "on_the_relaxed_bare_face": "each element's outermost atom lies at a depth of 0.0 Å for Sr and 0.4 Å for Pd", "note": "The lattice lengths are the unstrained crystal's, and the bare levels the strained film's.", "bare_work_function_eV": 2.85}, "fit": "1 cell of SrPd₂(110) on 3 of RuO₂(100), with [1-10] along [01-1], in 41.7 Å² and 84 atoms; the film is strained by −1.2% and −2.7% in the plane and +2.3% along its normal", "values": {"work_of_separation_J_per_m2": 2.54, "shortest_distance_across_A": 2.08, "contact_potential_eV": -2.95}, "standard_errors": {}, "definitions": {"work_of_separation_J_per_m2": "The energy to part the interface into two relaxed slabs, with the film still strained.", "shortest_distance_across_A": "The shortest distance between an atom of the substrate and one of the film.", "contact_potential_eV": "The film's work function less the substrate's, on the bare faces that join."}, "search": ["the learned potential PET-MAD, with D3's dispersion, relaxed 32 placings of 3 pairs of endings, and has a work of separation of 2.33 J/m² for this one", "RuO₂ ends, before relaxing and in one cell of its face, in O, Ru at 0.9 Å, O at 1.7 Å, O at 2.2 Å", "SrPd₂ ends, before relaxing and in one cell of its face, in Sr₂Pd₂, Pd₂ at 1.4 Å, Sr₂Pd₂ at 2.8 Å"], "other_endings": ["in the same DFT with SrPd₂ ending in Pd₂, Sr₂Pd₂ at 1.4 Å, Pd₂ at 2.8 Å, which ranks 0.31 J/m² behind: contact potential −1.94 eV and work of separation 2.23 J/m², with a bare work function of 3.86 eV for SrPd₂ and Pd–O nearest across (its joined cell's furthest atom, of O, moved 0.32 Å)", "in the same DFT with SrPd₂ ending in Pd, Sr₂Pd₂ at 1.4 Å, Pd₂ at 2.8 Å (the cut goes through a plane of Pd₂, and leaves it partly filled, with Pd), which ranks 0.36 J/m² behind: contact potential −2.29 eV and work of separation 2.13 J/m², with a bare work function of 3.51 eV for SrPd₂ and Pd–O nearest across (its joined cell's furthest atom, of Sr, moved 0.48 Å)"], "bonding": "shortest distance across 2.08 Å (Pd–O, the film's atom first); contacts within 1.17 times their covalent radii and 0.7 Å of both atoms' shortest: Pd–O 4.8 per nm² at 2.08–2.27 Å, Sr–O 12.0 per nm² at 2.39–2.48 Å, Sr–Ru 7.2 per nm² at 3.03–3.05 Å", "structure": {"cell_A": [[3.11, 4.469, 0.0], [-6.22, 4.469, 0.0], [0.0, 0.0, 40.32]], "symbols": "O Ru O O Ru O O Ru O O Ru O O Ru O O Ru O O Ru O O Ru O O Ru O O Ru O O Ru O O Ru O O Ru O O Ru O O Ru O O Ru O O Ru O O Ru O Pd Pd Sr Sr Pd Pd Pd Pd Sr Sr Pd Pd Pd Pd Sr Sr Pd Pd Pd Pd Sr Sr Pd Pd Pd Pd Sr Sr Pd Pd", "substrate_atoms": 54, "positions_from_the_learned_potential_A": [[-3.11, 6.06, 6.55], [-1.56, 6.63, 7.48], [-3.11, 7.6, 8.32], [-1.55, 5.34, 8.85], [-3.11, 4.47, 9.72], [-4.66, 3.6, 10.59], [-3.11, 5.84, 11.1], [-1.56, 6.7, 11.96], [-3.11, 7.57, 12.83], [-1.56, 5.34, 13.33], [-3.12, 4.48, 14.2], [-4.67, 3.61, 15.08], [-3.09, 5.83, 15.61], [-1.54, 6.71, 16.49], [-3.1, 7.56, 17.36], [-1.51, 5.33, 17.88], [-3.07, 4.47, 18.73], [-4.74, 3.61, 19.65], [-0.0, 1.59, 6.55], [-4.67, 6.63, 7.48], [0.0, 3.13, 8.32], [-4.67, 5.34, 8.85], [0.0, 0.01, 9.72], [1.56, 3.6, 10.59], [0.0, 1.37, 11.1], [1.56, 2.23, 11.96], [-0.0, 3.1, 12.83], [-4.67, 5.34, 13.33], [-3.11, 8.93, 14.2], [1.57, 3.6, 15.07], [0.01, 1.38, 15.54], [-4.66, 6.69, 16.45], [-0.02, 3.11, 17.21], [-4.68, 5.34, 17.89], [3.04, 4.49, 18.67], [1.49, 4.63, 20.01], [-0.0, 6.06, 6.55], [-1.56, 2.16, 7.48], [-3.11, 3.13, 8.32], [1.56, 5.34, 8.85], [0.0, 4.47, 9.72], [-1.55, 3.6, 10.59], [0.0, 5.84, 11.1], [-1.56, 2.23, 11.96], [-3.11, 3.1, 12.83], [1.56, 5.34, 13.33], [0.0, 4.48, 14.19], [-1.56, 3.63, 15.03], [-0.02, 5.85, 15.56], [-1.56, 2.28, 16.38], [-3.09, 3.12, 17.34], [1.61, 5.38, 17.71], [0.15, 4.42, 18.54], [-1.42, 3.66, 19.68], [-1.98, 4.8, 33.77], [-0.38, 0.29, 33.77], [0.52, 3.0, 32.9], [-2.88, 2.09, 32.9], [-4.29, 4.78, 32.36], [-2.73, 7.01, 32.36], [-0.45, 0.34, 31.1], [-1.9, 4.74, 31.1], [-4.24, 3.07, 29.75], [-4.34, 6.48, 29.75], [0.38, 4.78, 29.72], [-1.18, 2.54, 29.73], [-1.96, 4.78, 28.33], [-0.4, 0.31, 28.34], [0.39, 3.1, 26.92], [-2.75, 1.99, 26.92], [-4.29, 4.78, 26.92], [-2.73, 7.01, 26.92], [-0.42, 0.33, 25.56], [-1.92, 4.76, 25.55], [-4.21, 3.05, 24.03], [-4.31, 6.47, 24.15], [0.38, 4.77, 24.07], [-1.19, 2.54, 24.08], [-2.02, 4.82, 22.8], [-0.34, 0.28, 22.83], [0.3, 2.92, 21.2], [0.06, 6.59, 20.68], [-4.24, 4.86, 21.26], [-2.77, 7.02, 21.42]], "relaxed_positions_A": [[-3.11, 6.06, 6.55], [-1.56, 6.63, 7.48], [-3.11, 7.6, 8.32], [-1.55, 5.34, 8.85], [-3.11, 4.47, 9.72], [-4.66, 3.6, 10.59], [-3.11, 5.84, 11.1], [-1.56, 6.7, 11.96], [-3.11, 7.57, 12.83], [-1.56, 5.34, 13.33], [-3.12, 4.47, 14.19], [-4.67, 3.6, 15.08], [-3.1, 5.82, 15.6], [-1.55, 6.71, 16.48], [-3.09, 7.55, 17.34], [-1.5, 5.34, 17.9], [-3.06, 4.46, 18.73], [-4.76, 3.59, 19.66], [-0.0, 1.59, 6.55], [-4.67, 6.63, 7.48], [0.0, 3.13, 8.32], [-4.67, 5.34, 8.85], [0.0, 0.01, 9.72], [1.56, 3.6, 10.59], [0.0, 1.37, 11.1], [1.56, 2.23, 11.96], [0.0, 3.1, 12.83], [-4.67, 5.34, 13.33], [-3.11, 8.92, 14.19], [1.56, 3.59, 15.07], [0.01, 1.37, 15.54], [-4.66, 6.68, 16.45], [-0.03, 3.1, 17.19], [-4.67, 5.33, 17.89], [3.03, 4.46, 18.64], [1.49, 4.68, 20.01], [-0.0, 6.06, 6.55], [-1.56, 2.16, 7.48], [-3.11, 3.13, 8.32], [1.56, 5.34, 8.85], [0.0, 4.47, 9.72], [-1.55, 3.6, 10.59], [0.0, 5.84, 11.1], [-1.56, 2.23, 11.96], [-3.11, 3.1, 12.83], [1.56, 5.34, 13.33], [0.0, 4.47, 14.18], [-1.56, 3.62, 15.03], [-0.02, 5.85, 15.55], [-1.57, 2.28, 16.37], [-3.1, 3.13, 17.33], [1.6, 5.37, 17.68], [0.16, 4.41, 18.52], [-1.41, 3.65, 19.66], [-2.0, 4.78, 33.72], [-0.4, 0.27, 33.72], [0.5, 2.98, 32.86], [-2.89, 2.07, 32.86], [-4.31, 4.76, 32.32], [-2.75, 7.0, 32.31], [-0.47, 0.33, 31.06], [-1.92, 4.73, 31.06], [-4.26, 3.06, 29.71], [-4.35, 6.46, 29.71], [0.36, 4.76, 29.68], [-1.2, 2.53, 29.69], [-1.98, 4.76, 28.29], [-0.42, 0.29, 28.29], [0.38, 3.08, 26.87], [-2.77, 1.97, 26.87], [-4.31, 4.76, 26.87], [-2.75, 6.99, 26.87], [-0.42, 0.3, 25.5], [-1.96, 4.74, 25.5], [-4.24, 3.04, 23.97], [-4.33, 6.46, 24.1], [0.36, 4.74, 24.05], [-1.2, 2.52, 24.03], [-2.03, 4.81, 22.75], [-0.38, 0.23, 22.76], [0.32, 2.91, 21.14], [0.08, 6.59, 20.65], [-4.27, 4.84, 21.24], [-2.79, 6.95, 21.27]], "largest_force_eV_per_A": 0.035}, "run_times": ["structure search with the learned potential PET-MAD and D3 (84 atoms): 181 s on 16 vCPUs (AMD EPYC).", "r²SCAN+rVV10 relaxation of a slab in our DFT code, 7 runs (30 to 84 atoms): 30 to 237 s each on 16 vCPUs (AMD EPYC).", "r²SCAN+rVV10 single point of a slab in our DFT code, 7 runs (30 to 84 atoms): 41 to 178 s each on 16 vCPUs (AMD EPYC, Intel Xeon)."]}